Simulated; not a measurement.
{"formula": "C9H5F3Hg", "space_group": "P2_12_12_1", "property": "orbital make-up of the electronic states", "method": {"name": "r²SCAN+rVV10, with Löwdin's projections of the states", "program": "our DFT code", "known_error": "In our tests on 61 crystals, our DFT code and VASP agreed within 0.05 eV on a centre and 1 point on a share nine times in ten, but another choice of orbitals often changes a share by 10 to 60% of itself, and typically moves a centre by 0.1 eV, or by 0.3 for an early metal's d and 0.7 for a metal's p."}, "notes": ["Our DFT code projects the states on free atoms' orbitals, made orthogonal by Löwdin's method, and our own script averages over energy, so counts and shares are approximate.", "A shell's centre is the mean energy of the middle 80% of its filled states, over all its element's atoms, and its marks are the means around their 10% and 90% points. Its count includes its share of the bonds, so a formally empty shell has one too.", "What a shell has below the lowest energy that is counted, as in the 2s bands of N, O and F, is left out, so its count can be short.", "Energies are from the valence-band top, and states are counted down to −12 eV, or −17 for Hg 5d. A shell may have gaps between its marks, so its centre is a mean and needn't be a level. Weight in a distant band can pull a mark far out, and the centre too.", "The shares of the highest filled and the lowest empty state are means over any states that are degenerate with them. Those within 0.3 eV can differ, since a flatter band nearby can outweigh that state.", "The rest of the states lies in shells that aren't named, such as most elements' outer s, or in no orbital, as between the atoms. Most metals' empty p shells aren't projected on, so their neighbours' counts and shares take in part of that weight.", "These states are calculated without spin–orbit coupling, which would split Hg 5d.", "The remaining notes are on the crystal's structure and ground state.", "In a crystal of molecules, the gap in r²SCAN+rVV10 was typically 35 to 45% narrower than by G₀W₀ in our tests.", "With spin–orbit coupling a gap in r²SCAN+rVV10 is usually too narrow, so it needn't be nearer the real one than the gap without."], "caution": "The crystal's structure or ground state is in some doubt; see the notes after the results.", "structure": {"cell": {"a": 5.667, "b": 8.291, "c": 17.924}, "sites": [["Hg", "4a", 0.2187, 0.2584, 0.1183], ["C", "4a", 0.0204, 0.8615, 0.5621], ["C", "4a", 0.0496, 0.8598, 0.3209], ["C", "4a", 0.0704, 0.8289, 0.2445], ["C", "4a", 0.0728, 0.0121, 0.7391], ["C", "4a", 0.1242, 0.4581, 0.9602], ["C", "4a", 0.0943, 0.9791, 0.815], ["C", "4a", 0.2184, 0.9568, 0.3557], ["C", "4a", 0.2094, 0.4164, 0.4789], ["C", "4a", 0.2418, 0.1073, 0.7038], ["H", "4a", -0.0341, 0.9024, 0.8422], ["H", "4a", 0.0586, 0.254, 0.2839], ["H", "4a", 0.0757, 0.464, 0.792], ["H", "4a", 0.2055, 0.9826, 0.4148], ["H", "4a", 0.2268, 0.1326, 0.6447], ["F", "4a", 0.0156, 0.9707, 0.0192], ["F", "4a", 0.2156, 0.2952, 0.4289], ["F", "4a", 0.2476, 0.6497, 0.0465]], "relaxed_in": "r²SCAN+rVV10", "starting_structure": "a measured one from the Crystallography Open Database"}, "values": {"filled_shells": {"Hg 5d": {"electrons_per_atom": 9.8, "centre_eV": -5.5, "lower_mark_eV": -7.0, "upper_mark_eV": -4.2}, "C 2p": {"electrons_per_atom": 2.7, "centre_eV": -3.66, "lower_mark_eV": -9.0, "upper_mark_eV": -0.4}, "H 1s": {"electrons_per_atom": 0.7, "centre_eV": -4.95, "lower_mark_eV": -9.0, "upper_mark_eV": -2.0}, "F 2p": {"electrons_per_atom": 5.1, "centre_eV": -5.78, "lower_mark_eV": -9.4, "upper_mark_eV": -4.1}}, "shares_within_0.3_eV_of_the_valence_band_top_percent": {"C 2p": 94, "Hg 5d": 2, "the rest": 3}, "shares_within_0.3_eV_of_the_conduction_band_bottom_percent": {"C 2p": 72, "F 2p": 3, "the rest": 24}, "shares_of_the_highest_filled_state_percent": {"C 2p": 94, "Hg 5d": 2, "the rest": 3}, "shares_of_the_lowest_empty_state_percent": {"C 2p": 72, "F 2p": 3, "the rest": 24}}, "ground_state": {"method": "r²SCAN+rVV10", "program": "our DFT code", "energy_above_hull_meV_per_atom": 409, "magnetic_order": "none"}, "notes_on_the_results": {"notes": ["The remaining notes are on the crystal's structure and ground state.", "Its volume ends 6% smaller than in the measured structure from which it began. The calculation leaves out thermal and zero-point expansion.", "The ground state's band edges weren't searched for again with spin–orbit coupling, so its gap with that may be too wide."]}, "run_times": {"this_property": ["Our DFT code, r²SCAN+rVV10 single point with density of states (72 atoms, 45 k-points, 280-point k-mesh for the density of states): 7.8 min on 16 vCPUs (Intel Xeon)."]}}